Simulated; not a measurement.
{"formula": "Fe16SiC4", "space_group": "C2/m", "property": "relaxed structure and formation energy", "method": {"name": "r²SCAN", "program": "dft", "known_error": "On magnetic metals in our tests, it missed measured formation enthalpies by 0.08 eV per atom and volumes by 2% on average. Its competing phases and elements may have used any of our builds. Put on one zero, their energies agreed within 0.13 meV per atom in nine of ten, but about one magnetic run in fifty ended in another state."}, "notes": ["A learned potential took the relaxation's first steps, and DFT finished it. No distortion of lower symmetry was looked for, except any that an order of spins or orbitals brings, so the crystal may be unstable against one.", "The hull is built from a list of measured and predicted phases of these elements, in the same method. Most of those were relaxed by a learned potential and then loosely by DFT, which in a few left the potential's cell as it was.", "In our tests the cohesive energies of 22 transition metals missed by 0.4 eV per atom on average, and a compound carries its elements' errors in proportion.", "The states at the Fermi level are averaged over about 0.1 eV.", "A label such as Fe1 counts that element's sites, in the structure's order.", "Our list of phases has no other structure of this formula, so none was compared.", "r²SCAN puts the magnetic metals Cr, Fe and Co too low in energy beside many of their compounds, so one that has been made can seem unstable, most of all where that element is among its competing phases. In our tests, the formation energies of CoSb, Co₂P, Zr₂Co, HfCo₂, FeGe, FeSi and Cr₃Si lay about 0.1 to 0.2 eV per atom above measured ones, but those of Pt's alloys with Cr or Fe (CrPt₃, FePt, FePt₃ and Fe₃Pt) lay about as far below.", "r²SCAN can give a metal moments that are too large, or that the real one lacks, and can choose the wrong order."], "structure": {"cell": {"a": 9.818, "b": 7.859, "c": 6.321, "beta": 117.91}, "sites": [["Fe", "4g", 0, 0.3299, 0], ["Fe", "4i", 0.1102, 0, 0.213], ["Fe", "4i", 0.292, 0, 0.6952], ["Fe", "4i", 0.3866, 0, 0.2539], ["Fe", "8j", 0.1151, 0.2622, 0.4603], ["Fe", "8j", 0.1508, 0.1576, 0.8715], ["Si", "2c", 0, 0, 0.5], ["C", "8j", 0.2074, 0.2257, 0.2194]], "relaxed_in": "r²SCAN", "before_relaxation": {"source": "a guess, made by putting other elements into another crystal's structure, and relaxing or resizing it with learned potentials", "space_group": "C2/m", "cell": {"a": 10.057, "b": 7.704, "c": 6.32, "beta": 118.69}, "sites": [["Fe", "4g", 0, 0.3275, 0], ["Fe", "4i", 0.1166, 0, 0.223], ["Fe", "4i", 0.2873, 0, 0.7012], ["Fe", "4i", 0.39, 0, 0.2485], ["Fe", "8j", 0.1163, 0.2686, 0.4603], ["Fe", "8j", 0.1472, 0.1573, 0.8714], ["Si", "2c", 0, 0, 0.5], ["C", "8j", 0.2071, 0.2313, 0.2148]]}}, "values": {"formation_energy_eV_per_atom": 0.052, "energy_above_hull_meV_per_atom": 103, "cohesive_energy_eV_per_atom": 5.18, "band_gap_eV": 0.0, "states_at_fermi_level_per_eV_per_atom": 0.51, "unenhanced_sommerfeld_coefficient_mJ_per_K2_per_mol_of_atoms": 1.2, "density_g_per_cm3": 7.47, "volume_Å3_per_atom": 10.26, "magnetic_order": "ferromagnetic", "kind_of_order_is_decided_in_this_method": true, "net_moment_μB_per_formula_unit": 39.33, "dimensions_of_bonding": 3, "is_polar": false, "nearest_neighbours_Å": {"Fe–C": 1.96, "Fe–Si": 2.42}, "neighbours": {"Fe1": "2 C at 2.02 Å (132° apart) and 11 Fe at 2.41 to 2.89 Å", "Fe2": "2 C at 2.01 Å (124° apart), 1 Si at 2.51 Å and 11 Fe at 2.55 to 2.89 Å", "Fe3": "2 C at 2.22 Å (152° apart), 10 Fe at 2.45 to 3.02 Å and 1 Si at 2.54 Å", "Fe4": "2 C at 2.44 Å and 13 Fe at 2.60 to 3.02 Å", "Fe5 and Fe6": "2 C at 1.96 to 2.12 Å (106 to 108° apart), 1 Si at 2.42 to 2.45 Å and 10 Fe at 2.36 to 2.78 Å", "Si": "12 Fe at 2.42 to 2.54 Å [icosahedron]", "C": "8 Fe at 1.96 to 2.44 Å"}, "lowest_mixture_of_other_formulas": [{"formula": "Fe17Si", "space_group": "C2/m", "share_of_atoms": 0.643, "formation_energy_eV_per_atom": -0.06, "structure_is_from": "our own calculations"}, {"formula": "C", "share_of_atoms": 0.191}, {"formula": "Fe13Si", "space_group": "P2/m", "share_of_atoms": 0.167, "formation_energy_eV_per_atom": -0.077, "structure_is_from": "our own calculations"}], "energy_above_that_mixture_meV_per_atom": 103}, "notes_on_the_results": {"notes": ["The formation energy is relative to ferromagnetic bcc Fe, diamond Si and graphite.", "The relaxed crystal is itself among the listed phases, one built by analogy with a form of Mn₁₆SiC₄."]}, "run_times": {"relaxation_and_ground_state": ["The learned potential PET-OMat, first guess at the structure, which DFT may not use (21 atoms): 8 s on 4 vCPUs (AMD EPYC).", "r²SCAN single point (21 atoms, 48 k-points, spin-polarised): 45 s on 4 vCPUs (Intel Xeon).", "r²SCAN single point, 59 runs: from 14 s (21 atoms, 245 k-points, light settings) to 1.7 min (42 atoms, 224 k-points, spin-polarised) on 16 vCPUs (Intel Xeon), summing to 42 min.", "r²SCAN relaxation, 5 runs (spin-polarised): from 83 s (21 atoms, 180 k-points, 8 steps) to 3.2 min (42 atoms, 90 k-points, 7 steps) on 16 vCPUs (Intel Xeon), summing to 9.1 min.", "r²SCAN single point (42 atoms, 120 k-points, spin-polarised, light settings): 7.3 min on 16 vCPUs (Intel Xeon).", "r²SCAN single point with band energies, 2 runs (21 atoms, 441 k-points, bands at 143 k-points, spin-polarised): 80 s to 1.7 min each on 16 vCPUs (Intel Xeon).", "Together these used 16 vCPU-hours."]}}